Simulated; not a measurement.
{"formula": "BiSbTe3", "space_group": "P2/m", "property": "a dopant's or impurity's charge states, levels and formation energy", "of": {"defect": "Sc on Sb's site"}, "series": ["Guests on Sb's site in BiSbTe3 (P2/m)", "Sc on Sb's site in different crystals"], "results": {"r²SCAN+rVV10": {"method": {"name": "r²SCAN+rVV10 supercell at one k-point, searched from several starting structures in PBEsol, corrected for its size, and set against HSE06's band edges, with the energies of the states that are stable or nearly so from a larger supercell of 100 atoms at four k-points", "program": "VASP 6.6.1 for the supercells and the alignment of the band edges, and our DFT code for the host's permittivities, gap in HSE06 and competing phases, with our own scripts for the search, the relaxations and the size correction", "known_error": "As it's run here, against 16 measured levels of s and p elements on a site (12 in Si or Ge), this method was 0.09 eV off on average, or 7% of the gap (34% at worst), where guessing mid-gap is 31% off. That passed our mark. It gave no value for 2 more. For impurities of all sorts it missed our pass mark in Ge, since it lacked over a fifth of the levels and it often mistook the change from one guest to another: 29 levels were 24% of the gap off on average, and mostly too high. The tests of the method as it's run here weren't blind: the calculation, and our rules for which values count, were refined after results on those cases had been seen, though nothing was fitted to them. Formation energies were checked only for 8 interstitial 3d metals in Si, and were 0.43 eV (16%) from measured ones on average, and mostly too low.", "formation_energies": "They are VASP's, all lowered by 0.02 eV, which is our DFT code's difference from it on single points at a charge of 0, each with its own elements. That is because VASP's PAW files here are lighter."}, "values": {"host_band_gap_in_HSE06_eV": 0.6, "stable_charges": [0], "transition_levels": [], "formation_energy_with_fermi_level_at_valence_band_top_eV": {"0": 0.17}, "formation_energy_with_fermi_level_in_mid_gap_eV": 0.17, "growth_for_these_energies": {"favours_the_defect": "most", "chemical_potentials_from_elements_at_0_K_eV": {"Sc": -3.61, "Sb": -0.33}, "in_equilibrium_with": ["solid Sb₂Te₃ from the Materials Project", "solid Sc₂Te₃ from the Materials Project"]}}, "bader_charges": {"method": "Bader's partition of r²SCAN+rVV10's density in our DFT code, on VASP's structures and spins, in units of e. They are usually much smaller than formal charges.", "by_the_cell's_charge": {"0": {"guest": 1.68, "atom_that_it_replaces": 0.6, "nearest_neighbours": [{"element": "Te", "count": 6, "mean_charge": -0.68, "in_the_perfect_crystal": -0.48}]}}}, "second_code": {"method": "Our DFT code repeated the stable states in r²SCAN+rVV10 as single points on VASP's structures and spins, with its own PAW files and its own energies of the elements. It then searched each for a lower electronic state, with the spin free and the atoms held. The structures, the band edges, any change in a larger supercell and any hydrogen-like estimate are taken from the first calculation, so those aren't checked.", "formation_energy_from_the_elements_in_mid_gap": {"VASP_eV": -3.09, "dft_eV": -3.11, "difference_as_percent": -0.7}, "search_by_charge": {"0": "It found no state more than 0.05 eV lower."}}}, "HSE06": {"method": {"name": "HSE06 supercell at one k-point, with the atoms relaxed from where r²SCAN+rVV10 left them after a search in PBEsol, and corrected for its size, with r²SCAN+rVV10's changes of energy in a larger supercell of 100 atoms at four k-points", "program": "Our DFT code, after the semilocal runs in VASP 6.6.1, with our own scripts for the search, the relaxations and the size correction", "known_error": "As it's run here, against 18 measured levels of s and p elements on a site (13 in Si or Ge), this method was 0.08 eV off on average, or 9% of the gap (36% at worst), and mostly too high, where guessing mid-gap is 32% off. That passed our mark. For impurities of all sorts it missed our pass mark in Ge, since it lacked over a fifth of the levels and it often mistook the change from one guest to another: 30 levels were 24% of the gap off on average, and mostly too high. The tests of the method as it's run here weren't blind: the calculation, and our rules for which values count, were refined after results on those cases had been seen, though nothing was fitted to them."}, "values": {"host_band_gap_eV": 0.63, "stable_charges": [0], "transition_levels": []}}, "DD-RSH-CAM": {"method": {"name": "DD-RSH-CAM supercell at one k-point, with the atoms relaxed from where r²SCAN+rVV10 left them after a search in PBEsol, and corrected for its size, with r²SCAN+rVV10's changes of energy in a larger supercell of 100 atoms at four k-points", "program": "Our DFT code, after the semilocal runs in VASP 6.6.1, with our own scripts for the search, the relaxations and the size correction", "known_error": "As it's run here, against 16 measured levels of s and p elements on a site (13 in Si or Ge), this method was 0.10 eV off on average, or 10% of the gap (42% at worst), and mostly too high, where guessing mid-gap is 31% off. That passed our mark. It gave no value for 2 more. For impurities of all sorts it missed our pass mark in Ge, since it lacked over a fifth of the levels and it often mistook the change from one guest to another: 30 levels were 23% of the gap off on average, and mostly too high. The tests of the method as it's run here weren't blind: the calculation, and our rules for which values count, were refined after results on those cases had been seen, though nothing was fitted to them."}, "values": {"host_band_gap_eV": 0.47, "stable_charges": [0], "transition_levels": []}}}, "formation_energy_from_the_elements_in_mid_gap": {"about": "The guest comes from its element at 0 K, and any atom that it replaces returns to its own, so no compound limits their chemical potentials. The Fermi level is in the middle of HSE06's gap, and each method has its own lowest charge there. The elements have r²SCAN's structures and magnetic orders in each method, but for weak moments and moves worth under 0.05 eV, and any change that r²SCAN found in a larger supercell is added in each. Unless it's noted otherwise, the r²SCAN and rev-vdW-DF2 values are VASP's, shifted by our DFT code's difference from it on single points in r²SCAN. The HSE06 value comes from the same code and supercells as its levels, with no dispersion forces. The rev-vdW-DF2 value comes from single points in VASP on r²SCAN's structures and spins, at each charge within 0.5 eV of the lowest in r²SCAN. HSE06's and rev-vdW-DF2's formation energies haven't been checked against measurements. HSE06's value rests on elemental Sc, and a hybrid is poorly suited to a metal with partly filled d bands.", "r²SCAN+rVV10": {"program": "VASP, shifted towards our DFT code", "charge": 0, "energy_eV": -3.11}, "HSE06": {"program": "our DFT code", "charge": 0, "energy_eV": -3.26, "by_charge_with_fermi_level_at_valence_band_top_eV": {"0": -3.26}}, "rev-vdW-DF2": {"program": "VASP, shifted towards our DFT code", "charge": 0, "energy_eV": -2.61}, "agreement": {"on_the_sign": "they agree", "spread_eV": 0.65, "spread_as_percent_of_the_mean_size": 22}}, "explaining_quantities": {"about": "These are for the first supercell, and the charges that came out stable, except those whose energy is only an estimate. Each functional relaxes from the last one's structure, and stops once it's predicted to gain under 8 meV more (16 in r²SCAN, after its first step), so distances may be a few hundredths of an Å off its own minimum, or still the last one's. One k-point can split bonds that should be equal, by as much as 6% for a soft centre in a narrow gap, and so a splitting of that size doesn't show a real distortion. A guest's move off its site may be false too. Orbitals are Kohn–Sham ones at the supercell's one k-point, which misses the band edges, and count from that functional's own valence-band top with no correction for the cell's charge, so they aren't transition levels. The nearest atoms needn't all be bonded.", "host_band_edges_on_r²SCAN+rVV10's_structure_with_the_mean_potentials_aligned": {"r²SCAN+rVV10": {"valence_band_top_eV": 0.0, "conduction_band_bottom_eV": 0.44}, "HSE06": {"valence_band_top_eV": -0.16, "conduction_band_bottom_eV": 0.44}}, "host_static_permittivity_in_r²SCAN_principal_values": [27.1, 157.0, 159.9], "r²SCAN+rVV10": {"moments_and_shares": "within VASP's atomic spheres", "nearest_atoms_of_the_replaced_atom_Å": {"Te": [2.98, 3.01, 3.02, 3.19, 3.2, 3.22]}, "by_charge": {"0": {"nearest_atoms_Å": {"Te": [2.97, 2.97, 2.97, 2.98, 2.99, 3.01]}, "guest_off_its_site_Å": 0.17, "largest_move_of_a_host_atom_Å": 0.16, "the_cell's_moment_μB": 0, "highest_filled_orbital": {"eV": -0.25, "percent_on_the_guest": 2}, "lowest_empty_orbital": {"eV": 0.71, "percent_on_the_guest": 1}}}}, "HSE06": {"moments_and_shares": "Hirshfeld's and Voronoi's, in our DFT code", "nearest_atoms_of_the_replaced_atom_Å": {"Te": [2.96, 2.99, 3.0, 3.18, 3.2, 3.21]}, "by_charge": {"0": {"nearest_atoms_Å": {"Te": [2.96, 2.96, 2.96, 2.96, 2.97, 2.98]}, "guest_off_its_site_Å": 0.18, "largest_move_of_a_host_atom_Å": 0.14, "the_cell's_moment_μB": 0, "highest_filled_orbital": {"eV": -0.25, "percent_on_the_guest": 1}, "lowest_empty_orbital": {"eV": 0.97, "percent_on_the_guest": 1}}}}, "DD-RSH-CAM": {"moments_and_shares": "Hirshfeld's and Voronoi's, in our DFT code", "nearest_atoms_of_the_replaced_atom_Å": {"Te": [2.97, 3.0, 3.01, 3.19, 3.2, 3.22]}, "by_charge": {"0": {"nearest_atoms_Å": {"Te": [2.95, 2.96, 2.96, 2.97, 2.97, 2.99]}, "guest_off_its_site_Å": 0.17, "largest_move_of_a_host_atom_Å": 0.17, "the_cell's_moment_μB": 0, "highest_filled_orbital": {"eV": -0.27, "percent_on_the_guest": 2}, "lowest_empty_orbital": {"eV": 0.79, "percent_on_the_guest": 1}}}}}, "structure": {"host": {"relaxed_in": "r²SCAN+rVV10", "relaxed_by": "our DFT code", "cell": {"a": 7.526, "b": 4.339, "c": 10.692, "beta": 103.61}, "sites": [["Bi", "2m", 0.3967, 0, 0.1951], ["Sb", "2n", 0.1013, 0.5, 0.8084], ["Te", "1a", 0, 0, 0], ["Te", "1e", 0.5, 0.5, 0], ["Te", "2m", 0.2064, 0, 0.646], ["Te", "2n", 0.2771, 0.5, 0.3604]], "starting_structure": "an ordered model of a disordered alloy, made by putting other elements into a structure from the Materials Project or the Crystallography Open Database and relaxing it with the learned potential PET-OMat"}, "defect_in_r²SCAN+rVV10": {"supercell_vectors_Å": [[-7.526, 8.678, 0.004], [5.016, 4.339, 10.388], [2.51, 8.678, -10.393]], "the_16_nearest_atoms_from_the_guest_by_charge_Å": {"0": [["Te", 1.15, 2.1, -1.75], ["Te", 1.13, -2.09, -1.78], ["Te", -2.35, 0.01, -1.82], ["Te", -1.18, 2.09, 1.77], ["Te", -1.2, -2.08, 1.77], ["Te", 2.45, 0.02, 1.76], ["Bi", -3.72, 2.16, -0.2], ["Sb", 0.01, 4.31, -0.17], ["Sb", 0.01, -4.31, -0.19], ["Bi", -3.73, -2.16, -0.22], ["Bi", 3.76, -2.18, -0.22], ["Bi", 3.78, 2.16, -0.22], ["Sb", -2.47, 0.01, 3.82], ["Bi", 1.26, -2.16, 3.87], ["Bi", 1.26, 2.18, 3.87], ["Te", -5.0, 0.0, 1.83]]}}}, "notes": {"on all the methods": ["Charges from +2 to −2 were calculated, in a supercell of 50 atoms whose images lie 11.5 Å apart. There, at one mean-value k-point, away from Γ, VASP relaxed 37 defect structures with PBEsol, and then, with r²SCAN+rVV10, the best at each charge that the defect held. A relaxation stops, often at its first step in the second functional, once it is predicted to gain under 4 meV more in the first or 8 meV in the second (16 after its first step), and that gain is counted. One that runs out of steps may have up to 50 meV left. The size correction (after Kumagai and Oba) uses a static permittivity of 27 to 160 by axis. Across a direct gap of only 0.47 eV that permittivity may be too large, and so the correction too small. It may also be unconverged. Of the structures in PBEsol, 4 began from random distortions, at a charge of 0. Where PBEsol left other forms near the best there, the lowest few were relaxed in r²SCAN+rVV10 too. That stage found no clearly lower state that is counted.", "An electron that might trap itself beside it wasn't sought.", "Only the nearest neighbours are listed, so longer bonds may be left out.", "Every value leaves out spin–orbit coupling, which in r²SCAN+rVV10 narrows the host's gap by 0.35 eV (78%).", "The host was relaxed with its symmetry kept. On a coarser k-mesh that both codes took, VASP's gap with the supercell's PAW files differs from our DFT code's in HSE06 by −0.069 eV (−11.4%), and in DD-RSH-CAM by −0.055 eV (−11.9%). The conduction-band bottom is set by our DFT code's gap, so depths below it from VASP's cells would change by as much against VASP's own.", "DD-RSH-CAM's share of exact exchange comes from the electronic permittivity in r²SCAN, and wasn't made self-consistent. Fitted to the screening in the random-phase approximation on r²SCAN's bands, its inverse range is 1.17 Å⁻¹.", "Spin–orbit coupling closes the host's gap in r²SCAN, or nearly does, and may invert its bands, so that gap's change may understate how far the edges move.", "The search can still miss a lower structure. In 91 settled defects of a random sample, twelve further random starting structures at each charge that they held lowered the least energy at some Fermi level by over 0.1 eV in 11, in r²SCAN's first supercell. The median of those falls was 0.4 eV (17% of the gap), and the largest 1.9 eV. Counting unstable charges too, 27 of 424 states fell by over 0.1 eV. This record's values include no such further random structures.", "To scale any error here, 0.1 eV is 17% of this crystal's gap in HSE06. The tests and other runs of ours that the methods' notes cite mostly used earlier builds of the programs."], "on r²SCAN+rVV10": ["Aligned by the mean electrostatic potential, HSE06's valence-band top lies 0.16 eV below r²SCAN+rVV10's, and its conduction-band bottom 0.01 eV above r²SCAN+rVV10's, whose gap is 0.44 eV with the supercell's settings. Unless it is said below, a deep level stays put while those edges move, so its depth changes by that edge's shift.", "With r²SCAN+rVV10, VASP also relaxed the states that are stable or nearly so in a larger supercell, of 100 atoms whose images lie 15.1 Å apart, and corrected them likewise. That changed their energies by +0.06 eV at 0. In that cell they and the perfect crystal were last relaxed with four k-points in place of one, which by itself changed their energies by up to 0.01 eV. The results include those changes, while the structures are the first cell's. Any other charge takes the change of the nearest one that was repeated. Counting from the valence-band top, the first cell alone gave no level in the gap.", "The defect is neutral at every Fermi level, with no level in the gap. No positive state was found to be stable in the gap (though the crossing (+2/0) lies only 0.43 eV inside the valence band).", "At a charge of 0, it has 6 Te at 2.97 to 3.01 Å, where Sb had 6 Te at 2.99 to 3.21 Å.", "These energies put the crystal 2 meV per atom above its competing phases of other formulas, which is within the functional's error, so it is taken as level with them, which narrows the chemical potentials' range or fixes them.", "Where Sc has a partly filled d or f shell, its levels are less sure, since r²SCAN misplaces such a shell.", "The chemical potentials rest on energies at 0 K in r²SCAN+rVV10, by our DFT code, of the elements, the host and any competing phases, each relaxed within its symmetry and searched for lower magnetic states in small cells. Those phases were picked from lists of known and predicted crystals by earlier calculations and learned potentials' estimates, so one may have been missed. Unmeasured cells that seem to be only the host with a little of the guest weren't counted.", "The formation energy depends only on the difference between the two chemical potentials, and other pairs may give the same."], "on HSE06": ["Our DFT code then relaxed the perfect cell and two of the defect's structures in HSE06, on the same lattice but without dispersion forces. The perfect cell's atoms moved by up to 0.05 Å, which gained 0.05 eV, and the defect's structures were given the same moves beforehand. The valence-band top and the gap of 0.63 eV are HSE06's by our DFT code for the crystal's own cell, whose atoms were relaxed likewise, but on a k-mesh and with its symmetry kept. That widened the gap by 0.03 eV.", "At each structure's end our DFT code searched for a lower electronic state, with the net spin free. The atoms were held in that search, so it can miss a state that is lower only once they have moved. For the states that count it found none more than 0.03 eV lower.", "With r²SCAN+rVV10, VASP also relaxed the states that are stable or nearly so in a larger supercell, of 100 atoms whose images lie 15.1 Å apart, and corrected them likewise. That changed their energies by +0.06 eV at 0. In that cell they and the perfect crystal were last relaxed with four k-points in place of one, which by itself changed their energies by up to 0.01 eV. HSE06 wasn't run in that cell, and its energies at those charges are given the same changes. Any other charge takes the change of the nearest one that was repeated.", "The defect is neutral at every Fermi level, with no level found in the gap. No positive state was found to be stable in the gap (though the crossing (+2/0) lies only 0.31 eV inside the valence band). No negative state was found to be stable in the gap.", "Counting from the valence-band top, the study from r²SCAN+rVV10's energies, in HSE06's gap of 0.60 eV on r²SCAN's structure, has no level in the gap.", "At a charge of 0, it has 6 Te at 2.96 to 2.98 Å, where Sb had 6 Te at 2.96 to 3.20 Å.", "At a charge of +2 it can rearrange, but the best such structure that was found misses being stable by 0.62 eV where it comes nearest: it has 6 Te at 2.87 to 3.00 Å, where Sb had 6 Te at 2.96 to 3.20 Å, and lies 0.5 Å off the site, and 2 Te atoms have moved 0.8 Å off their sites, and two Te have formed a bond of 2.77 Å.", "The defect's own relaxation in HSE06 gained 0.04 eV at +2 and 0.02 eV at 0.", "Where Sc has a partly filled d or f shell, its levels are less sure, since its starting structures and spins come from semilocal functionals, and a hybrid too can misplace such a shell."], "on DD-RSH-CAM": ["Our DFT code then relaxed the perfect cell and two of the defect's structures in DD-RSH-CAM, on the same lattice but without dispersion forces. The perfect cell's atoms moved by up to 0.02 Å, which gained 0.00 eV, and the defect's structures were given the same moves beforehand. The valence-band top and the gap of 0.47 eV are DD-RSH-CAM's by our DFT code for the crystal's own cell, whose atoms were relaxed likewise, but on a k-mesh and with its symmetry kept. That widened the gap by 0.01 eV. DD-RSH-CAM's share of exact exchange falls from 100% at short range to 3% at long range, which is the inverse of the crystal's electronic permittivity, and is half way between at 0.4 Å.", "At each structure's end our DFT code searched for a lower electronic state, with the net spin free. The atoms were held in that search, so it can miss a state that is lower only once they have moved. For the states that count it found none more than 0.03 eV lower.", "With r²SCAN+rVV10, VASP also relaxed the states that are stable or nearly so in a larger supercell, of 100 atoms whose images lie 15.1 Å apart, and corrected them likewise. That changed their energies by +0.06 eV at 0. In that cell they and the perfect crystal were last relaxed with four k-points in place of one, which by itself changed their energies by up to 0.01 eV. DD-RSH-CAM wasn't run in that cell, and its energies at those charges are given the same changes. Any other charge takes the change of the nearest one that was repeated.", "The defect is neutral at every Fermi level, with no level found in the gap. No positive state was found to be stable in the gap (though the crossing (+2/0) lies only 0.46 eV inside the valence band). No negative state was found to be stable in the gap.", "Counting from the valence-band top, the study from r²SCAN+rVV10's energies, in HSE06's gap of 0.6 eV, has no level in the gap.", "At a charge of 0, it has 6 Te at 2.95 to 2.99 Å, where Sb had 6 Te at 2.98 to 3.21 Å.", "The defect's own relaxation in DD-RSH-CAM gained 0.02 eV at +2 and 0.01 eV at 0.", "Where Sc has a partly filled d or f shell, its levels are less sure, since its starting structures and spins come from semilocal functionals, and a hybrid too can misplace such a shell."]}, "run_times": ["HSE06 single point, with a search for lower states, in our DFT code (50 atoms): 13 s on one H100.", "HSE06 relaxation, with a search for lower states, in our DFT code, 3 runs (50 atoms): 161 to 394 s each on 8 vCPUs (AMD EPYC, Intel Xeon).", "HSE06 band edges of the host in our DFT code (10 atoms): 12 s on 16 vCPUs (AMD EPYC).", "HSE06 relaxation of the host's own cell in our DFT code (10 atoms): 47 s on 8 vCPUs (AMD EPYC).", "HSE06 band edges of the host in our DFT code (10 atoms): 24 s on 8 vCPUs (AMD EPYC).", "DD-RSH-CAM single point, with a search for lower states, in our DFT code (50 atoms): 219 s on 8 vCPUs (AMD EPYC).", "DD-RSH-CAM relaxation, with a search for lower states, in our DFT code, 3 runs (50 atoms): 155 to 426 s each on 8 vCPUs (AMD EPYC).", "DD-RSH-CAM band edges of the host in our DFT code (10 atoms): 14 s on 16 vCPUs (AMD EPYC).", "DD-RSH-CAM relaxation of the host's own cell in our DFT code (10 atoms): 58 s on 8 vCPUs (AMD EPYC).", "DD-RSH-CAM band edges of the host in our DFT code (10 atoms): 74 s on 8 vCPUs (Intel Xeon).", "HSE06 single point of a reference in our DFT code, 2 runs (2 atoms): 18 s each on 8 vCPUs (AMD EPYC).", "r²SCAN+rVV10 single point, with a search for lower states, in our DFT code, 2 runs (50 atoms): 57 to 138 s each on 8 vCPUs (AMD EPYC, Intel Xeon).", "r²SCAN+rVV10 single point of a reference in our DFT code, 2 runs (2 atoms): 6 to 11 s each on 8 vCPUs (Intel Xeon)."]}